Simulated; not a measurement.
{"material": "amorphous Si₃N₄", "defect": "Sr in place of Si", "method": "These results are calculated by density functional theory, in the hybrid HSE06 unless a key names another functional. The film is modelled by 6 periodic cells, with no surface, which were chosen from 32 for a low energy, a wide gap and few dangling bonds. First learned NEP potentials quenched them from the melt at about 20 K/ps and a chosen density, with springs against gas molecules, and the learned PET-MAD-S 1.6 annealed those. r²SCAN then aged each by keeping whichever of over 100 local disturbances lowered it, and r²SCAN+rVV10 relaxed it to zero stress. Plain r²SCAN then relaxed its atoms once more. Each site is a random Si atom of a cell. The film only relaxes about the defect, and isn't melted or annealed with it, so an impurity that was there during growth may be bonded otherwise. Our plane-wave PAW DFT code relaxed each charge at fixed volume and spin, first in r²SCAN (500 eV) from distorted starts and from the neighbouring charges' structures, and then in HSE06 (450 eV) from the best of those, at Γ. Spin–orbit coupling and zero-point motion are left out. Charged cells have Kumagai and Oba's correction, and vertical levels that of Gake et al., both in our own code, with the film's dielectric constants from perturbation theory in r²SCAN, at Γ in one to three of its cells.", "known_error": "In our tests, mostly on vacancies, H and main-group guests in oxides and nitrides, a site's thermodynamic level in HSE06 moved by 0.05 eV in VASP at the same structures (root mean square), by 0.2 in a cell four times as large, and by 0.2 with 60% more starts, which moved a mean of six sites by 0.1. Most hardly moved, and a few by 1 eV or more. Those starts moved HSE06's vertical levels by 0.4 eV, and formation energies in both HSE06 and r²SCAN by 0.2, apart from two sites in Si₃N₄. Where we compared them, HSE06's gaps of such cells lay from about 1.5 eV under measured ones (SiO₂ and AlN) to about 1 over (Nb₂O₅), so whether a level near an edge is in a real film's gap isn't settled.", "check_against_measurements": "We found no measured level of an identified defect in an amorphous nitride. In HSE06, eleven vertical levels in amorphous oxides were 0.9 eV from measured absorption, photoemission and detrapping energies (root mean square), which misses our bar of 0.6, though an absorption also has the attraction that these leave out. The error in a change was 1.2 eV, against 2.1 for predicting none. HSE06's thermodynamic levels in two silicate glasses failed against redox potentials in melts: under 80% of pairs were in order, and changes were worse than predicting none. A melt compensates each charge and these cells don't, and the errors follow the defect's charge, by about 1 eV for each unit.", "definitions": "A level is the Fermi level at which two relaxed charges are equal in energy, whatever barrier lies between them. A vertical level keeps the atoms of its first charge, and has no attraction between electron and hole. Each method's edges are its own highest filled and lowest empty levels of the same cell with nothing added. They can be tail states, and they and the film's own traps can lie on the miscoordinated atoms that a fast quench leaves. U is the level at which a charge gains an electron less that at which it loses one. It is given only at sites where every carrier is on or beside the defect, and the spin on the Sr changes in both steps with no bond between anions made or broken, so its mean needn't be the difference of the mean levels. A carrier counts as spread if under about half of it lies in a sphere of 15 atoms' volume. So small a cell can't hold a shallow, hydrogen-like state. A state with no unpaired electron is spin-restricted. Each method has its own state of each charge, which is the lowest that it found, except that one with a spread carrier has to be 0.7 eV lower to count, and one with a carrier trapped elsewhere 0.5 eV. Charges that weren't tried can be lower, as the film itself can trap further carriers. A bond is any contact within 0.45 Å of the covalent radii's sum that no third atom bridges at over 80°. Formation energies have the Fermi level at the method's own valence edge, and exchange atoms with fcc Sr and Si. They leave out what the glass itself gained, where undoing the defect shows a gain. If the Sr held all the change, its formal valence would be the charge plus 4. An atom's spin or share is that in its Voronoi cell.", "charges_tried": ["0", "−1", "−2"], "site": "3 of 6", "place_angstrom": [10.15, 4.77, 9.37], "bonds_of_the_Si_that_was_there_in_r2scan": "N at 1.72, N at 1.73, N at 1.75, N at 1.79 Å", "the_host_cells_atoms_by_number_of_bonds_in_r2scan": {"N": {"2": 2, "3": 58, "4": 4}, "Si": {"4": 46, "5": 2}}, "structure_before_relaxing_made_from_the_r2scan_host": {"lattice_angstrom": [[10.363, -0.041, -0.136], [-0.044, 10.863, -0.003], [-0.137, -0.004, 10.615]], "positions_angstrom": {"N1": [3.04, 2.51, 8.43], "N2": [-0.09, 9.05, 1.24], "N3": [1.96, 9.87, 6.26], "N4": [-0.07, 11.38, 4.75], "N5": [0.28, 3.41, 8.57], "N6": [6.81, 1.57, 6.49], "N7": [0.49, 6.35, 8.91], "N8": [5.92, 7.85, 3.99], "N9": [4.31, 0.57, 6.84], "N10": [3.05, 3.86, 4.14], "N11": [4.93, 1.54, 4.39], "N12": [10.06, 4.34, 0.41], "N13": [9.51, 6.53, 1.94], "N14": [2.11, 1.58, 4.83], "N15": [7.26, 5.48, 0.38], "N16": [8.99, 7.84, 4.51], "N17": [4.69, 0.67, 9.92], "N18": [4.78, 9.0, 10.05], "N19": [0.64, 0.8, 7.42], "N20": [9.69, 5.72, 6.24], "N21": [2.15, 7.24, 5.91], "N22": [6.83, 2.34, 9.8], "N23": [4.6, 6.34, 0.4], "N24": [0.63, 3.12, 2.92], "N25": [9.13, 1.8, 0.97], "N26": [2.05, 4.66, 6.71], "N27": [8.69, 7.51, 9.84], "N28": [7.23, 5.23, 6.66], "N29": [8.1, 3.93, 2.38], "N30": [4.66, 8.51, 6.81], "N31": [4.69, 3.41, 6.43], "N32": [3.4, 6.92, 8.5], "N33": [0.88, 5.75, 4.14], "N34": [4.54, 5.79, 5.53], "N35": [4.69, 3.61, 0.44], "N36": [1.81, 2.39, 0.62], "N37": [10.05, 8.76, 7.19], "N38": [7.55, 8.2, 1.79], "N39": [2.55, 10.18, 0.77], "N40": [6.65, 3.65, 4.76], "N41": [8.69, -0.62, 2.88], "N42": [6.31, 1.79, 1.8], "N43": [3.6, 1.41, 2.37], "N44": [8.1, 1.71, 3.92], "N45": [7.56, 7.81, 6.54], "N46": [8.73, 0.95, 8.56], "N47": [0.87, 8.62, 3.64], "N48": [9.04, 2.95, 6.47], "N49": [3.75, 7.38, 2.89], "N50": [0.96, 0.48, 2.42], "N51": [7.62, 5.99, 4.08], "N52": [3.59, 9.48, 4.52], "N53": [2.67, 10.45, 8.66], "N54": [5.63, 10.14, 2.57], "N55": [8.56, 5.0, 8.76], "N56": [6.17, 7.05, 8.76], "N57": [2.23, 7.42, 0.35], "N58": [7.39, 10.55, 0.2], "N59": [5.56, 5.2, 2.7], "N60": [2.22, 4.71, 9.71], "N61": [8.18, 10.38, 5.86], "N62": [0.71, 9.08, 9.41], "N63": [2.53, 4.99, 1.76], "N64": [6.62, 9.94, 8.14], "Si65": [9.86, 1.98, 7.73], "Si66": [3.51, 10.14, 10.1], "Si67": [7.54, 6.21, 9.46], "Si68": [3.42, 2.16, 3.93], "Si69": [7.61, 0.29, 7.33], "Si70": [-0.07, 7.1, 3.56], "Si71": [3.61, 1.02, 8.36], "Si72": [1.25, 0.56, 5.87], "Si73": [4.93, 6.43, 3.76], "Si74": [6.28, 8.32, 7.52], "Si75": [5.98, 10.22, 9.72], "Si76": [1.0, 5.84, 5.91], "Si77": [5.22, 0.94, 2.8], "Si78": [3.81, 9.92, 6.21], "Si79": [7.52, 7.58, 3.44], "Si80": [2.05, 8.69, 4.9], "Si81": [8.7, 0.21, 4.36], "Si82": [7.75, 2.52, 5.39], "Si83": [1.98, 3.71, 8.28], "Si84": [2.07, 6.41, 9.5], "Si85": [8.74, 4.54, 7.14], "Si86": [2.92, 3.82, 0.46], "Si87": [9.01, 7.86, 0.9], "Si88": [2.27, 0.89, 1.43], "Si89": [0.0, 9.91, 2.71], "Si90": [6.99, 4.6, 3.44], "Si91": [5.61, 5.08, 0.93], "Si92": [0.8, 1.6, 3.7], "Si93": [5.21, 1.77, 6.05], "Si94": [1.71, 4.5, 3.22], "Si95": [7.26, 9.9, 1.81], "Si96": [1.07, 9.98, 7.97], "Si97": [3.63, 7.11, 6.8], "Si98": [0.2, 2.86, 1.2], "Si99": [5.88, 4.57, 6.0], "Si100": [3.42, 4.32, 5.73], "Si101": [7.94, 2.22, 2.23], "Si102": [5.66, 2.2, 0.15], "Si103": [3.22, 6.58, 1.46], "Si104": [8.75, 5.05, 1.27], "Si105": [8.83, 8.81, 6.04], "Si106": [4.71, 7.31, 9.63], "Si107": [1.38, 8.93, 0.37], "Si108": [10.0, 7.84, 8.69], "Si109": [8.15, 6.4, 5.68], "Si110": [8.03, 1.26, 10.16], "Si111": [4.7, 8.87, 3.36], "Sr112": [10.15, 4.77, 9.37]}}, "gap_in_hse06_ev": 4.19, "gap_in_r2scan_ev": 3.3, "levels": [{"charges": "0/−1", "above_valence_edge_in_hse06_ev": 2.91, "below_conduction_edge_in_hse06_ev": 1.27, "above_valence_edge_in_r2scan_ev": 2.06, "notes_on_hse06": ["Here the spin changes on the atoms beside the Sr, and hardly on the Sr itself."]}, {"charges": "−1/−2", "above_valence_edge_in_hse06_ev": 1.93, "below_conduction_edge_in_hse06_ev": 2.25, "above_valence_edge_in_r2scan_ev": 1.41, "notes_on_hse06": ["Here the spin changes on the atoms beside the Sr, and hardly on the Sr itself."]}, {"charges": "0/−2", "above_valence_edge_in_hse06_ev": 2.42, "below_conduction_edge_in_hse06_ev": 1.76, "above_valence_edge_in_r2scan_ev": 1.73}], "vertical_levels": [{"from_charge": "−1", "to_charge": "−2", "above_valence_edge_in_hse06_ev": 3.51, "below_conduction_edge_in_hse06_ev": 0.67}, {"from_charge": "−2", "to_charge": "−1", "above_valence_edge_in_hse06_ev": 0.6, "below_conduction_edge_in_hse06_ev": 3.58}], "states_in_hse06": [{"charge": "0", "unpaired_electrons": 0, "carriers": "on or beside the defect", "lowest_of_the_charges_tried_at_fermi_levels": "below 2.42 eV", "formation_energy_in_r2scan_ev": 4.7, "bonds_of_the_added_Sr": "N at 2.16, N at 2.33, N at 2.46, N at 2.50, N at 2.50, N at 2.57 Å", "new_bonds_between_anions": ["N28–N55 at 1.45 Å"], "unpaired_electrons_tried_in_either_method": [0, 2], "starts": {"HSE06": 2, "r²SCAN": 18}, "largest_force_ev_per_angstrom": 0.021, "relaxed_positions_of_atoms_that_moved_over_0.15_angstrom": {"N1": [2.91, 2.45, 8.51], "N5": [0.19, 3.43, 8.17], "N7": [0.87, 6.69, 8.31], "N12": [10.11, 4.39, 1.06], "N13": [9.18, 6.61, 2.2], "N24": [0.72, 3.03, 3.07], "N26": [2.16, 4.76, 6.84], "N27": [8.88, 7.3, 9.81], "N28": [7.38, 5.11, 6.87], "N29": [7.92, 3.88, 2.49], "N32": [3.6, 6.88, 8.46], "N40": [6.63, 3.67, 4.91], "N48": [9.07, 2.74, 6.29], "N51": [7.5, 5.95, 4.26], "N55": [8.01, 5.05, 8.18], "N62": [0.62, 9.21, 9.42], "Si65": [9.88, 1.85, 7.62], "Si76": [1.09, 6.13, 6.59], "Si79": [7.62, 7.46, 3.34], "Si84": [2.22, 6.44, 9.35], "Si85": [9.24, 4.25, 7.06], "Si90": [6.88, 4.58, 3.56], "Si97": [3.79, 7.11, 6.75], "Si98": [0.18, 2.85, 1.41], "Si99": [5.9, 4.54, 6.17], "Si104": [8.68, 5.03, 1.52], "Si108": [10.09, 7.92, 8.57], "Sr112": [10.06, 5.03, 9.61]}}, {"charge": "−1", "unpaired_electrons": 1, "carriers": "on or beside the defect", "formation_energy_in_r2scan_ev": 6.76, "correction_included_in_hse06_ev": 0.02, "bonds_of_the_added_Sr": "N at 2.16, N at 2.34, N at 2.36, N at 2.43, N at 2.44, N at 2.59 Å", "atoms_with_most_spin": [{"atom": "N55", "spin": 0.51, "from_the_added_atom_angstrom": 2.3, "bonds": "Si at 1.68, Si at 1.73, Sr at 2.34 Å"}, {"atom": "N28", "spin": 0.37, "from_the_added_atom_angstrom": 4.2, "bonds": "Si at 1.67, Si at 1.78, Si at 1.92 Å"}], "other_minima": [{"uncorrected_energy_over_this_in_hse06_ev": 0.08, "unpaired_electrons": 1}, {"uncorrected_energy_over_this_in_hse06_ev": 0.57, "unpaired_electrons": 1}], "unpaired_electrons_tried_in_either_method": [1], "starts": {"HSE06": 4, "r²SCAN": 12}, "largest_force_ev_per_angstrom": 0.023, "relaxed_positions_of_atoms_that_moved_over_0.15_angstrom": {"N5": [0.19, 3.46, 8.25], "N7": [0.93, 6.75, 8.3], "N12": [10.06, 4.35, 1.09], "N13": [9.23, 6.62, 2.16], "N24": [0.73, 3.02, 3.06], "N26": [2.14, 4.77, 6.82], "N27": [8.9, 7.33, 9.82], "N28": [7.34, 5.11, 6.69], "N29": [7.88, 3.88, 2.46], "N32": [3.66, 6.89, 8.44], "N48": [9.05, 2.82, 6.34], "N51": [7.52, 5.95, 4.19], "N55": [8.21, 4.92, 8.58], "N56": [6.28, 7.17, 8.84], "N62": [0.61, 9.24, 9.42], "Si76": [1.07, 6.13, 6.59], "Si79": [7.61, 7.47, 3.33], "Si84": [2.28, 6.46, 9.31], "Si85": [9.04, 4.36, 7.18], "Si90": [6.85, 4.58, 3.53], "Si97": [3.8, 7.12, 6.73], "Si98": [0.17, 2.83, 1.4], "Si104": [8.65, 5.04, 1.52], "Si108": [10.1, 7.94, 8.56], "Sr112": [10.25, 5.13, 9.71]}}, {"charge": "−2", "unpaired_electrons": 0, "lowest_of_the_charges_tried_at_fermi_levels": "above 2.42 eV", "formation_energy_in_r2scan_ev": 8.17, "correction_included_in_hse06_ev": 0.46, "bonds_of_the_added_Sr": "N at 2.18, N at 2.27, N at 2.34, N at 2.43, N at 2.44, N at 2.64 Å", "other_minima": [{"uncorrected_energy_over_this_in_hse06_ev": 0.12, "unpaired_electrons": 0}], "unpaired_electrons_tried_in_either_method": [0], "starts": {"HSE06": 3, "r²SCAN": 9}, "largest_force_ev_per_angstrom": 0.009, "relaxed_positions_of_atoms_that_moved_over_0.15_angstrom": {"N5": [0.37, 3.29, 8.46], "N7": [0.94, 6.74, 8.3], "N12": [10.08, 4.35, 1.1], "N13": [9.27, 6.63, 2.12], "N24": [0.72, 3.01, 3.06], "N27": [8.92, 7.33, 9.82], "N29": [7.88, 3.87, 2.43], "N32": [3.68, 6.88, 8.42], "N55": [8.26, 4.8, 8.8], "N56": [6.31, 7.17, 8.85], "N60": [2.36, 4.76, 9.65], "N62": [0.61, 9.23, 9.41], "Si76": [1.01, 6.09, 6.61], "Si79": [7.59, 7.49, 3.3], "Si84": [2.31, 6.45, 9.3], "Si90": [6.85, 4.58, 3.5], "Si97": [3.77, 7.12, 6.71], "Si98": [0.17, 2.83, 1.39], "Si104": [8.66, 5.05, 1.5], "Si108": [10.11, 7.92, 8.56], "Sr112": [10.32, 5.1, 9.71]}}]}